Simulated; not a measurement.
{"formula": "Ag2In2Te3S", "space_group": "C2", "property": "point defect", "of": {"defect": "Te on S's site"}, "method": {"name": "HSE06 supercell at one k-point, with the atoms held where r²SCAN+rVV10 left them after a search in PBEsol, and corrected for its size", "program": "VASP 6.6.1, with our DFT code for the band gap and the permittivities, and pydefect 0.10.1 for the correction", "known_error": "This sort of defect wasn't checked systematically, but donors' levels deeper than 0.1 eV were 0.3 eV from measured ones on average, and anion vacancies' 0.5 eV."}, "notes": ["Charges from +2 to −2 were calculated, in a supercell of 48 atoms whose images lie 11.8 Å apart. There, at one mean-value k-point, away from Γ, VASP relaxed 15 defect structures with PBEsol, and then, with r²SCAN+rVV10, the best at each charge that the defect held. A relaxation stops, often at its first step in the second functional, once it is predicted to gain under 4 meV more in the first or 8 meV in the second, and that gain is counted. One that runs out of steps may have up to 50 meV left. The size correction (after Kumagai and Oba) uses a static permittivity of 11.6 to 12.4 by axis.", "An electron that might trap itself beside it wasn't sought. Only the nearest neighbours are listed, so longer bonds may be left out.", "The remaining notes are on the crystal's structure and ground state.", "r²SCAN+rVV10 puts Cu's and Ag's filled d levels too high, so such a compound's gap is typically 0.6 to 1.1 eV too narrow, and can close.", "With spin–orbit coupling a gap in r²SCAN+rVV10 is usually too narrow, so it needn't be nearer the real one than the gap without."], "values": {"host_band_gap_eV": 1.06, "stable_charges": [0], "transition_levels": []}, "structure": {"cell": {"a": 13.753, "b": 6.366, "c": 6.272, "beta": 116.12}, "sites": [["Ag", "4c", 0.1113, 0, 0.8247], ["In", "4c", 0.1216, 0.4691, 0.3816], ["Te", "2a", 0, 0.735, 0], ["Te", "4c", 0.248, 0.2225, 0.2353], ["S", "2b", 0, 0.2532, 0.5]], "relaxed_in": "r²SCAN+rVV10", "starting_structure": "a calculated one, made by putting other elements into a structure from the Materials Project or the Crystallography Open Database and relaxing it with the learned potential PET-OMat"}, "ground_state": {"method": "r²SCAN+rVV10", "program": "our DFT code", "energy_above_hull_meV_per_atom": 22, "magnetic_order": "none"}, "notes_on_the_results": {"notes": ["VASP then ran HSE06 on one of the defect's structures and on the perfect cell, with the atoms held. Those are the states that were stable in r²SCAN or might become so, and the hybrid hasn't tested any other charge. The valence-band top is the perfect cell's highest level, moved by r²SCAN's step from its k-point to the true top, and the gap of 1.1 eV is HSE06's by our DFT code. These values leave out spin–orbit coupling, which narrows the ground state's gap by 0.11 eV.", "The defect is neutral at every Fermi level, with no level found in the gap. No positive state was found to be stable in the gap. No negative state was found to be stable in the gap.", "Counting from the valence-band top, the study from r²SCAN+rVV10's energies, in the same gap, has no level in the gap.", "At a charge of 0, it has 2 Ag at 2.74 Å and 2 In at 2.77 Å, where S had 2 Ag at 2.52 Å and 2 In at 2.52 Å."]}, "run_times": {"this_property": ["Our DFT code, r²SCAN single point, 2 runs (8 atoms): 9 s (36 k-points) and 50 s (147 k-points) on 4 vCPUs.", "Our DFT code, r²SCAN single point with band energies, 3 runs (8 atoms): from 18 s (96 k-points, bands at 5 k-points) to 88 s (96 k-points, bands at 141 k-points) on 4 vCPUs, summing to 2.1 min.", "Our DFT code, HSE06 single point with band energies (8 atoms, 60 k-points, bands at 1 k-point): 2.1 min on 16 vCPUs (AMD EPYC).", "Our DFT code, HSE06 single point (8 atoms, 60 k-points): 2.0 min on 16 vCPUs (AMD EPYC).", "Our DFT code, r²SCAN DFPT Γ-point phonons, permittivity and Born charges with their ground state (8 atoms, 147 k-points, further k-points of its own for the field's response): 9.1 min on 4 vCPUs (Intel Xeon 6975P-C).", "pydefect, finite-size charge corrections, 12 runs: 2 to 3 s each on 4 vCPUs (AMD EPYC), summing to 26 s.", "Its runs, timed or not, include those on the perfect crystal, and the semilocal search for the defect's structures."]}}